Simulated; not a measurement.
{"formula": "Cs2Fe2O(PO4)2", "space_group": "P-1", "property": "magnetic ground state among collinear orders", "method": {"name": "r²SCAN+U (U = 2.5 eV on Fe)", "program": "dft", "known_error": "On oxides and halides with a U in our tests, it told rightly whether a magnet has a net moment or is an antiferromagnet in 158 of 184, missed measured ordered moments by 0.3 μB on average, and gave an order to 10 of 11 that really have none. Its competing phases and elements may have used any of our builds. Put on one zero, their energies agreed within 0.13 meV per atom in nine of ten, but about one magnetic run in fifty ended in another state."}, "notes": ["The moments are spins alone, and a site's is that within a sphere whose radius is about 0.4 of its atom's shortest bond.", "A label such as O2 counts that element's sites, in the structure's order.", "In our tests on oxides, the gap in r²SCAN with a U missed measured ones by 0.5 eV on average, and was about as often too wide as too narrow."], "caution": "Some of these results are doubtful; see the notes after them.", "structure": {"cell": {"a": 5.036, "b": 7.26, "c": 8.08, "alpha": 95.79, "beta": 107.14, "gamma": 108.82}, "sites": [["Cs", "2i", 0.2125, 0.7966, 0.6504], ["Fe", "2i", 0.1693, 0.2461, 0.9696], ["P", "2i", 0.3807, 0.6528, 0.2354], ["O", "1a", 0, 0, 0], ["O", "2i", 0.074, 0.6746, 0.2121], ["O", "2i", 0.3146, 0.4249, 0.1931], ["O", "2i", 0.4006, 0.2456, 0.5821], ["O", "2i", 0.4864, 0.7438, 0.0879]], "relaxed_in": "r²SCAN+U (U = 2.5 eV on Fe)", "starting_structure": "a calculated one from the Open Quantum Materials Database"}, "values": {"magnetic_order": "antiferromagnetic", "kind_of_order_is_decided_in_this_method": true, "net_moment_μB_per_formula_unit": 0.0, "site_moments_μB": {"Fe": [3.69, -3.69], "O2": [0.09, -0.09], "O3": [0.1, -0.1], "O5": [0.1, -0.1]}, "list_of_orders": [{"order": "the ground state's order (spins opposed in all of the Fe–Fe pairs at 3.64 Å, none at 3.97 Å, all at 4.59 Å and all at 7.45 Å)", "energy_meV_per_magnetic_atom": -146}, {"order": "spins opposed in all of the Fe–Fe pairs at 3.64 Å, none at 3.97 Å, all at 4.59 Å and 2/3 at 7.45 Å", "energy_meV_per_magnetic_atom": -146}, {"order": "spins opposed in all of the Fe–Fe pairs at 3.64 Å, all at 3.97 Å, all at 4.59 Å and 1/3 at 7.45 Å", "energy_meV_per_magnetic_atom": -145}, {"order": "spins opposed in all of the Fe–Fe pairs at 3.64 Å, all at 3.97 Å, all at 4.59 Å and none at 7.45 Å", "energy_meV_per_magnetic_atom": -145}, {"order": "parallel spins", "energy_meV_per_magnetic_atom": 0}]}, "ground_state": {"method": "r²SCAN+U", "program": "dft", "energy_above_hull_meV_per_atom": 15}, "notes_on_the_results": {"notes": ["By their coarse meshes of k-points, the list's energies can be several meV off.", "Spins are opposed in all of the Fe–Fe pairs at 3.58 Å and in none at 3.96 Å. The spins form (1 0 −2) layers 1.6 to 1.9 Å apart, two up and two down. The pairs that O bridges at over 140° are Fe–O–Fe at 3.58 Å (180°), all opposed.", "This is the lowest state found from 17 collinear starts. The list's distances and energies, per Fe, are from rougher runs with fewer k-points, on the structure relaxed from parallel spins. With the two compared states relaxed and with the full k-points, this state lies 155 meV per Fe below parallel spins. The list leaves out further states, from −139 up."]}}